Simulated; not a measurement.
{"formula": "La3ZnN", "space_group": "R-3c", "property": "surface energy and work function", "of": {"face": "(1 0 -1 1)", "termination": "half a plane of LaZn, with La at 0.41 Å beneath it as cut"}, "method": {"name": "r²SCAN+rVV10 on a slab", "program": "dft"}, "notes": ["The cut leaves half of one plane on each side, and a face that ends in a whole plane can have very different values.", "The cut breaks 22.8 La–La (3.60 to 3.66 Å), 11.4 La–Zn (3.05 to 3.60 Å) and 6.8 La–N (2.57 Å) bonds per nm², for the two new faces together.", "The slab is bare and stoichiometric. A learned potential (PET-OMat) chose its cut and starting positions, from which r²SCAN+rVV10 relaxed it."], "caution": "Some of these results are doubtful; see the notes after them.", "values": {"surface_energy_J_per_m2": null, "work_function_eV": null}, "structure": {"cell": {"a": 7.103, "c": 17.505}, "sites": [["La", "18e", 0.4289, 0, 0.25], ["Zn", "6a", 0, 0, 0.25], ["N", "6b", 0, 0, 0]], "relaxed_in": "r²SCAN+rVV10", "starting_structure": "a calculated one from the Alexandria database", "slab": {"atoms": 60, "thickness_A": 17.4, "surface_cell": {"a": 7.1, "b": 12.37, "gamma": 90.0}}}, "ground_state": {"method": "r²SCAN+rVV10", "program": "dft", "energy_above_hull_meV_per_atom": 0, "magnetic_order": "none"}, "notes_on_the_results": {"notes": ["More than 3.5 Å below the face, neighbouring atoms move 0.5 Å against each other as the slab relaxes, so it may no longer be a piece of this crystal. So its figures are unreliable, and none is given as a value."], "on_the_method": {"known_error": "None applies, since it gives no value."}}, "run_times": {"this_property": ["The learned potential PET-OMat, first guess at the structure, which DFT may not use (10 atoms): 9 s on 4 vCPUs (AMD EPYC).", "The learned potential PET-OMat, screening and relaxations of candidate slabs, 3 runs (at most 112 atoms): from 35 s (1 face) to 6.5 min (13 faces) on 16 vCPUs, summing to 8.4 min.", "r²SCAN+rVV10 relaxation in a fixed cell, 6 runs (cell with vacuum): from 81 s (30 atoms, 36 k-points, 5 steps) to 9.6 min (60 atoms, 18 k-points, 8 steps) on 16 vCPUs, summing to 27 min.", "r²SCAN+rVV10 single point, 12 runs: from 19 s (10 atoms, 768 k-points) to 5.7 min (60 atoms, 40 k-points, cell with vacuum) on 16 vCPUs, summing to 24 min.", "Together these used 16 vCPU-hours.", "These runs were for 6 cuts of its faces together."]}}